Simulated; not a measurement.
{"formula": "NbVFe2", "space_group": "P4/mmm", "property": "magnetic ground state among collinear orders", "method": {"name": "r²SCAN", "program": "dft", "known_error": "On metals of V to Ni other than oxides and halides in our tests, it told rightly whether a magnet has a net moment or is an antiferromagnet in 82 of 96, made strong magnets' net moments 14% too large on average, and gave moments to 13 of 22 that have no magnetic order. Its competing phases and elements may have used any of our builds. Put on one zero, their energies agreed within 0.13 meV per atom in nine of ten, but about one magnetic run in fifty ended in another state."}, "notes": ["The moments are spins alone, and a site's is that within a sphere whose radius is about 0.4 of its atom's shortest bond.", "The polarisation is averaged over about 0.1 eV.", "Moments that are too large can reverse the polarisation's sign, as they do in iron.", "r²SCAN puts the magnetic metals Cr, Fe and Co too low in energy beside many of their compounds, so one that has been made can seem unstable, most of all where that element is among its competing phases.", "In our tests r²SCAN made most magnetic metals' net moments too large, a few by over half. A weak moment can be several times too large, and even a large one may not be real."], "caution": "Some of these results are doubtful; see the notes after them.", "values": {"magnetic_order": "ferrimagnetic", "kind_of_order_is_decided_in_this_method": true, "net_moment_μB_per_formula_unit": 2.38, "magnetisation_T": 0.51, "site_moments_μB": {"Nb": -0.25, "V": -1.33, "Fe": 2.27}, "spin_polarisation_at_fermi_level_percent": 11, "list_of_orders": [{"order": "the ground state's order (spins opposed in all of the Fe–V pairs at 2.52 Å, none of the Fe–Fe pairs at 2.82 Å, none at 2.96 Å and none at 3.43 Å)", "energy_meV_per_magnetic_atom": 0}, {"order": "spins opposed in all of the Fe–V pairs at 2.52 Å, none of the Fe–Fe pairs at 2.82 Å, none at 2.96 Å and all at 3.43 Å", "energy_meV_per_magnetic_atom": 24}, {"order": "spins opposed in all of the Fe–Fe pairs at 2.82 Å, none at 2.96 Å and none at 3.43 Å (no moment on V)", "energy_meV_per_magnetic_atom": 56}]}, "structure": {"cell": {"a": 2.959, "c": 6.239}, "sites": [["Nb", "1a", 0, 0, 0], ["V", "1b", 0, 0, 0.5], ["Fe", "2h", 0.5, 0.5, 0.2742]], "relaxed_in": "r²SCAN", "starting_structure": "a calculated one from the Alexandria database"}, "ground_state": {"method": "r²SCAN", "program": "dft", "energy_above_hull_meV_per_atom": 103}, "notes_on_the_results": {"notes": ["By their coarse meshes of k-points, the list's energies can be several meV off.", "Spins are opposed in all of the Fe–V pairs at 2.52 Å and in none of the Fe–Fe pairs at 2.82 Å.", "This is the lowest state found from 20 collinear starts. The list's distances and energies, per V or Fe atom, are from rougher runs with fewer k-points, on the structure relaxed from parallel spins. Some spins of a parallel start turned over by themselves, so there is no relaxed parallel state to compare with. The list leaves out further states, from +69 up."]}}